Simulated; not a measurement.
{"fragment": "Si2H6", "formula": "Si2H6", "covered_by": "O*, 13 in the cell, or 13.4 a nm²", "face": "CsCl-type RuSi(110)", "about": "Part of a network of reactions for the thermal atomic layer deposition of RuSi on itself. The slab was cut from the crystal at rev-vdW-DF2's lattice (a = 2.931 Å), and is 6.3 Å thick, with its lowest 50% of atoms held and Ru and Si outermost. In rev-vdW-DF2 it had the lowest surface energy of 8 endings of 5 low-index faces that aren't polar, each in its smallest cell, at chemical potentials midway between those of the film's equilibria with its two neighbouring solids. In rev-vdW-DF2's tests of this slab with Cl, CO and an adatom, a finer k-mesh than the energies' moved an energy of adsorption by up to 0.03 eV (1.5%), a wider cell (where the site was the same) by 0.02 eV (1.1%), and more held layers by 0.04 eV (2.2%), where the percentages are of those energies' mean size. The film is taken to be this form of the crystal, though it may grow in another, or be amorphous.", "method": "Plane-wave PAW DFT in our DFT code. rev-vdW-DF2 made the structures and vibrations, from starts that learned potentials proposed, and r²SCAN+rVV10, optB88-vdW and RPBE are single points on those structures. optB88-vdW is close kin to rev-vdW-DF2, so their agreement shows little. RPBE has no dispersion, so it binds large fragments too weakly, to the slab and to each other. A star marks what is adsorbed. Energies are electronic, with no zero-point energy unless they say so. PET-MAD ran with D3 dispersion. The slab is Ru32Si32, with its lowest 32 atoms held, in a cell of 0.97 nm² by 25 Å, with a dipole correction. Its k-mesh is 2×2 shifted for structures and 3×3 for energies, which are extrapolated from a Gaussian smearing of 0.2 eV. Each energy had a search for lower electronic states. rev-vdW-DF2's also tested for a magnet, and the other methods have spin only where it found one. In a bond or a structure the slab's atoms are marked (s) and the layer's (l), and z is from the slab's highest atom under the layer alone. Atoms count as bonded within 1.22 times the sum of their covalent radii plus 0.1 Å, and hollows of different stacking aren't told apart. Wavenumbers are with the slab held still, so by the reduced mass the stretch of a bond to one of its atoms is too low, by up to about half where that atom is much the lighter. The layer is held still too, so the stretch of a heavy atom's bond to one of its light atoms can be several times too low. The layer's copies are spectators, and whatever the equation names is added to them. Every structure has that same count, which stay whole on the slab but are arranged anew, and its energy is taken against the layer alone, as its own search arranged it, which needn't be the lowest way. What is added can squeeze the spectators into the rest of a small cell, which can cost more than on a wide face at this coverage. Only a metal atom that is added, bare or in a complex, may bond to spectators, and not if one of its ligands is their like. Any other bond to one counts as another species, and so as another step. Whether such a layer would form, or last at a process's temperature, isn't tested here.", "the_layer_alone_in_rev-vdW-DF2": {"copies_by_their_bonds": {"O to 2 Ru and 1 Si": 5, "O to 2 Si": 5, "O to 1 Ru and 2 Si": 2, "O to 1 Ru and 1 Si": 1}, "copies_under_a_slab_atom": 1, "it_rebuilds_the_face": "It moves atoms of the slab by up to about 1.5 Å."}, "known_errors": ["Against 9 binding energies of H, O and small molecules on Ru, Rh and Ir, derived from measurements, the mean absolute error was 0.33 eV (29% of the mean size) in rev-vdW-DF2, 0.49 (43%) in r²SCAN+rVV10, 0.33 (29%) in optB88-vdW and 0.29 (25%) in RPBE. In rev-vdW-DF2, all of them were too strong. RPBE's error is mostly that of NH₃ and two alkanes, which it binds too weakly or not at all. In rev-vdW-DF2, 7 differences between them of over 0.2 eV (0.61 on average) were 25% off, and 100% had the right sign. So rev-vdW-DF2 missed our pass mark (0.2 eV and 25%, with differences under 50% off and 85% right in sign). Trends between faces are barely tested. No measured case had a halogen, a precursor or a large ligand, or was on Mo or a compound.", "That check is of clean faces. Among spectators only two values were checked, water's binding among O on Ru and CO's barrier to burning among O on Rh (with 0.44 of a layer, against the measured 0.5), and the mean absolute error was 0.18 eV (20% of the mean size) in rev-vdW-DF2, 0.33 (37%) in r²SCAN+rVV10, 0.18 (21%) in optB88-vdW and 0.27 (30%) in RPBE. These are too few for a pass.", "A lower arrangement may exist. A fragment that is no step's reactant has seldom had such a start.", "Of 161 random states and tops on covered faces, a search twice as long from another seed found one lower by over 0.1 eV for 29 (18%), by 1.12 eV at most, and only a higher one for 25. It found one for 1 of the 2 that had none.", "In 14 random cases with no spin in the narrower cells, VASP's r²SCAN+rVV10 gave the saddles' heights over their two ends within 0.008 eV of this program's on average (1.0% of their mean size), and 0.04 eV at worst."], "search": "The learned potential PET-MAD relaxed 112 starts, and then 144 changes to the lowest. The starts brought the free molecule down onto the layer or into a hole in it, or took its poses from the clean face, so a lower form may lie behind a barrier. Some were set aside, as it bonded to a spectator (25 starts); one of the slab's atoms left its site (7 starts); two spectators came within bonding distance (5 starts); it broke up (4 starts). Another learned potential relaxed the lowest again. DFT relaxed 5 of the proposed structures.", "reaction": "Si2H6(g) → Si2H6*", "its_energy_eV": {"covered": {"rev-vdW-DF2": -0.39, "r²SCAN+rVV10": -0.42, "optB88-vdW": -0.53, "RPBE": 0.25, "range": "0.78 eV, 196% of their mean size (0.14 eV without RPBE)", "signs": "differ, but only by RPBE's"}}, "in_rev-vdW-DF2": {"bonded": "it lies clear of the slab", "bonded_on_the_clean_face": "Si to 2 Ru (×2); H to 1 Ru (×2)", "bonds_to_the_slab_Å": "none, and the nearest contact is 3.22 Å", "own_bonds_Å": {"Si1–H2": 1.5, "Si1–H3": 1.49, "Si1–H4": 1.5, "Si1–Si5": 2.35, "Si5–H6": 1.49, "Si5–H7": 1.5, "Si5–H8": 1.49}, "bader_charge_e": 0.03, "bader_charges_e": {"Si1": 1.95, "H2": -0.65, "H3": -0.64, "H4": -0.65, "Si5": 1.95, "H6": -0.65, "H7": -0.64, "H8": -0.64}, "work_function_eV": {"the_layer_alone": 5.73, "with_it": 5.73}, "wavenumbers_cm-1": "30 38 51 64 84 123 188 398 408 424 597 606 812 890 910 917 921 930 2135 2142 2145 2153 2155 2174", "to_the_nearest_spectators_Å": ["H8–O(l) 2.68", "H4–O(l) 3.15", "Si1–O(l) 3.29"], "structure_Å": "Si1 0.00 0.00 3.16; H2 0.08 -0.44 4.59; H3 1.32 0.57 2.77; H4 -0.26 -1.22 2.33; Si5 -1.68 1.62 2.91; H6 -1.91 2.32 4.21; H7 -2.98 1.00 2.48; H8 -1.29 2.64 1.89; O(l) -1.71 3.79 -0.48; O(l) 1.24 -3.70 1.09; O(l) -0.49 0.45 -0.07"}, "notes": ["Si2H6* is bound differently on the clean face (Si to 2 Ru (×2); H to 1 Ru (×2)), so the two faces' values are of unlike states."], "doubts": ["Some of these results are doubtful; see the notes after them."], "notes_on_the_results": {"doubts": ["Si2H6*, with the layer, moves an atom of the slab by about 1.53 Å, so it doesn't simply lie on the face as that was cut.", "On PET-MAD 36 of 112 starts of Si2H6* broke up, so it may split where it reaches the slab, as most of those starts put it in a ready hole in the layer. Its state is only the lowest that stayed whole.", "On PET-MAD 32 of 40 starts of Si2H6* on the clean face broke up, so it may split as it lands. Its state is only the lowest that stayed whole."]}, "run_times": ["a search for a fragment's layers with the learned potential PET-MAD (84 atoms): 2,364 s on 16 vCPUs (AMD EPYC).", "anneals by molecular dynamics, and relaxations with a learned potential, and not DFT (77 atoms): 100 s on one shared H100.", "relaxations with a learned potential, and not DFT, 2 runs (77 to 85 atoms): 1 to 2 s each on one shared H100.", "rev-vdW-DF2 relaxation of a slab in our DFT code, 9 runs (77 to 85 atoms): 63 to 456 s each on 16 vCPUs (AMD EPYC, Intel Xeon).", "rev-vdW-DF2 single point on a slab in our DFT code, with a search for lower electronic states, 4 runs (77 to 85 atoms): 57 to 746 s each on 16 vCPUs (AMD EPYC, Intel Xeon).", "a search for a fragment's poses with the learned potential PET-MAD (72 atoms): 243 s on 16 vCPUs (AMD EPYC).", "a search for a fragment's poses among spectators with the learned potential PET-MAD (85 atoms): 1,003 s on 16 vCPUs (AMD EPYC).", "r²SCAN+rVV10 single point on a slab in our DFT code, with a search for lower electronic states, 2 runs (77 to 85 atoms): 185 to 197 s each on 16 vCPUs (Intel Xeon).", "optB88-vdW single point on a slab in our DFT code, with a search for lower electronic states, 2 runs (77 to 85 atoms): 30 to 47 s each on 16 vCPUs (AMD EPYC, Intel Xeon).", "RPBE single point on a slab in our DFT code, with a search for lower electronic states, 2 runs (77 to 85 atoms): 25 to 117 s each on 16 vCPUs (AMD EPYC, Intel Xeon).", "rev-vdW-DF2 force constants of an adsorbate by finite differences in our DFT code, 2 runs (85 atoms): 209 to 546 s each on 16 vCPUs (AMD EPYC, Intel Xeon)."]}